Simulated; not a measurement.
{"formula": "Ca2Rh3Cu", "space_group": "R-3m", "property": "relaxed structure and formation energy", "method": {"name": "r²SCAN", "program": "dft", "known_error": "On alloys and other crystals with few anions or none in our tests, it missed measured formation enthalpies by 0.05 eV per atom and volumes by 1.5% on average. Its competing phases and elements may have used any of our builds. Put on one zero, their energies agreed within 0.13 meV per atom in nine of ten, but about one magnetic run in fifty ended in another state."}, "notes": ["A learned potential took the relaxation's first steps, and DFT finished it. No distortion of lower symmetry was looked for, except any that an order of spins or orbitals brings, so the crystal may be unstable against one.", "The hull is built from a list of measured and predicted phases of these elements, in the same method. Most of those were relaxed by a learned potential and then loosely by DFT, which in a few left the potential's cell as it was.", "In our tests the cohesive energies of 22 transition metals missed by 0.4 eV per atom on average, and a compound carries its elements' errors in proportion.", "The states at the Fermi level are averaged over about 0.1 eV.", "The formation energy is relative to fcc Ca, fcc Rh and fcc Cu.", "Our list of phases has no other structure of this formula, so none was compared.", "The calculation leaves out spin–orbit coupling, which is strong on Rh, and can change or remove the moments, and with them the order and any gap."], "caution": "Some of these results are doubtful; see the notes after them.", "structure": {"cell": {"a": 5.326, "c": 12.676}, "sites": [["Ca", "6c", 0, 0, 0.3762], ["Rh", "9d", 0.5, 0, 0.5], ["Cu", "3a", 0, 0, 0]], "relaxed_in": "r²SCAN", "before_relaxation": {"source": "a calculated one from the Alexandria database", "space_group": "R-3m", "cell": {"a": 5.391, "c": 12.754}, "sites": [["Ca", "6c", 0, 0, 0.3754], ["Rh", "9d", 0.5, 0, 0.5], ["Cu", "3a", 0, 0, 0]]}}, "values": {"formation_energy_eV_per_atom": -0.402, "energy_above_hull_meV_per_atom": 0, "cohesive_energy_eV_per_atom": 4.47, "band_gap_eV": 0.0, "states_at_fermi_level_per_eV_per_atom": 0.65, "unenhanced_sommerfeld_coefficient_mJ_per_K2_per_mol_of_atoms": 1.54, "density_g_per_cm3": 7.24, "volume_Å3_per_atom": 17.3, "magnetic_order": "antiferromagnetic", "kind_of_order_is_decided_in_this_method": false, "net_moment_μB_per_formula_unit": 0.0, "dimensions_of_bonding": 3, "is_polar": false, "nearest_neighbours_Å": {"Rh–Cu": 2.61, "Ca–Rh": 3.07}, "neighbours": {"Ca": "9 Rh (3 at 3.07 and 6 at 3.09 Å), 3 Cu at 3.12 Å and 4 Ca (1 at 3.14 and 3 at 3.26 Å)", "Rh": "2 Cu at 2.61 Å, 4 Rh at 2.66 Å and 6 Ca (2 at 3.07 and 4 at 3.09 Å) [icosahedron]", "Cu": "6 Rh at 2.61 Å and 6 Ca at 3.12 Å [icosahedron]"}, "lowest_mixture_of_other_formulas": [{"formula": "CaRhCu", "space_group": "Imma", "share_of_atoms": 0.5, "formation_energy_eV_per_atom": -0.35, "structure_is_from": "Alexandria"}, {"formula": "CaRh2", "space_group": "P6_3/mmc", "share_of_atoms": 0.5, "formation_energy_eV_per_atom": -0.448, "structure_is_by_analogy": true}], "energy_above_that_mixture_meV_per_atom": -3}, "notes_on_the_results": {"notes": ["The relaxed crystal is itself among the listed phases, one from Alexandria.", "The magnetic order is undecided, since the lowest states are too close to rank with confidence. DFT often gives a metal weak moments that the real one lacks, so this one's may not be real."]}, "run_times": {"relaxation_and_ground_state": ["The learned potential PET-MAD, first guess at the structure, which DFT may not use (6 atoms): 15 s on 4 vCPUs (AMD EPYC).", "r²SCAN single point, 8 runs: from 5 s (6 atoms, 108 k-points, spin-polarised) to 42 s (6 atoms, 1,024 k-points, spin-polarised) on 4 vCPUs, summing to 2.1 min.", "r²SCAN single point (12 atoms, 216 k-points, spin-polarised, light settings): 19 s on 16 vCPUs (Intel Xeon 6975P-C).", "r²SCAN relaxation (6 atoms, 7×7×7 k-mesh, spin-polarised, 5 steps): 16 s on 4 vCPUs (Intel Xeon 6975P-C).", "r²SCAN relaxation (12 atoms, 512 k-points, spin-polarised, 5 steps): 20 s on 16 vCPUs (AMD EPYC).", "r²SCAN single point, 2 runs (spin-polarised, light settings): 87 s (6 atoms, 7×7×7 k-mesh) and 5.1 min (24 atoms, 100 k-points) on 4 vCPUs (AMD EPYC 7R32).", "r²SCAN single point, 4 runs (12 atoms, spin-polarised, light settings): from 9 s to 55 s (both of those: 200 k-points) on 16 vCPUs, summing to 2.0 min.", "r²SCAN single point with band energies (12 atoms, 512 k-points, bands at 150 k-points, spin-polarised): 4 s on one H100 GPU.", "Together these used 80 vCPU-minutes and 4 s of an H100."]}}